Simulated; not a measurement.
{"formula": "BiN2F3", "space_group": "P2_1/m", "property": "relaxed structure and formation energy", "method": {"name": "r²SCAN+rVV10", "program": "dft", "known_error": "On layered crystals in our tests, it missed measured formation enthalpies by 0.08 eV per atom and volumes by 1.9% on average; but in 131 F-rich crystals, r²SCAN+rVV10, mostly without a U, made every volume smaller than the measured one, by 6% on average. Its competing phases and elements may have used one too. Put on one zero, their energies agreed within 0.13 meV per atom in nine of ten, but about one magnetic run in fifty ended in another state."}, "notes": ["DFT took every step of the relaxation. No distortion of lower symmetry was looked for, except any that an order of spins or orbitals brings, so the crystal may be unstable against one.", "The values with spin–orbit coupling rest on a further run, with no atom moved. All the others leave it out. In our tests on four compounds of Pb, formation energies lay 0.12 eV per atom below measured enthalpies on average without the coupling, and 0.03 below with it.", "The hull is built from a list of measured and predicted phases of these elements, in the same method. Most of those were relaxed by a learned potential and then loosely by DFT, which in a few left the potential's cell as it was.", "Without spin–orbit coupling, which lowers free atoms of Tl, Pb, Bi and Po, the cohesive energy is too high.", "A label such as N1 counts that element's sites, in the structure's order.", "The formation energy is relative to rhombohedral Bi, N₂ molecules and F₂ molecules.", "Our list of phases has no other structure of this formula, so none was compared.", "Without spin–orbit coupling, the gap in r²SCAN+rVV10 of a compound of Pb, Bi or Po can be far wider than the real one, as it is in PbTe and Bi₂Te₃.", "With spin–orbit coupling a gap in r²SCAN+rVV10 is usually too narrow, so it needn't be nearer the real one than the gap without."], "caution": "Some of these results are doubtful; see the notes after them.", "structure": {"cell": {"a": 4.421, "b": 7.145, "c": 6.659, "beta": 86.03}, "sites": [["Bi", "2e", -0.0869, 0.25, 0.0629], ["N", "2e", 0.257, 0.25, 0.4631], ["N", "2e", 0.4801, 0.25, 0.5246], ["F", "2e", 0.399, 0.25, -0.0042], ["F", "4f", -0.0654, 0.0556, 0.8206]], "relaxed_in": "r²SCAN+rVV10", "before_relaxation": {"source": "a calculated one from the Alexandria database", "space_group": "P2_1/m", "cell": {"a": 4.548, "b": 7.409, "c": 7.639, "beta": 91.27}, "sites": [["Bi", "2e", 0.0189, 0.25, 0.0496], ["N", "2e", 0.2874, 0.25, 0.4464], ["N", "2e", 0.445, 0.25, 0.56], ["F", "2e", 0.5213, 0.25, 0.039], ["F", "4f", 0.0111, 0.0568, 0.8342]]}}, "values": {"formation_energy_eV_per_atom": -1.694, "energy_above_hull_meV_per_atom": 102, "cohesive_energy_eV_per_atom": 4.16, "band_gap_eV": 5.33, "gap_is_direct": false, "least_direct_gap_eV": 5.42, "density_g_per_cm3": 4.65, "volume_Å3_per_atom": 17.49, "magnetic_order": "none", "formation_energy_with_spin_orbit_eV_per_atom": -1.604, "band_gap_with_spin_orbit_eV": 4.72, "least_direct_gap_with_spin_orbit_eV": 4.8, "dimensions_of_bonding": 2, "is_polar": false, "nearest_neighbours_Å": {"N–N": 1.09, "Bi–F": 2.13}, "neighbours": {"Bi": "6 F at 2.13 to 2.43 Å", "N1": "1 N at 1.09 Å", "N2": "1 N at 1.09 Å", "F1": "2 Bi at 2.16 and 2.35 Å (157° apart)", "F2": "2 Bi at 2.13 and 2.43 Å (110° apart)"}, "shortest_distances_of_other_pairs_Å": {"Bi–Bi": 3.74}, "lowest_mixture_of_other_formulas": [{"formula": "BiF3", "space_group": "Pnma", "share_of_atoms": 0.667, "formation_energy_eV_per_atom": -2.671, "structure_is_from": "the Materials Project"}, {"formula": "N2", "space_group": "P4_2/mnm", "share_of_atoms": 0.333, "formation_energy_eV_per_atom": -0.047, "structure_is_from": "the Materials Project"}], "energy_above_that_mixture_meV_per_atom": 102}, "notes_on_the_results": {"notes": ["The crystal's relaxation moved far from the starting structure.", "Through its 6 F, Bi shares edges with 2 Bi, and corners with 2 Bi (Bi–F–Bi 157°). That count leaves out N.", "The strongest bonds, judged by their lengths, form layers and separate N₂ groups, and the shortest contact between those is N–F at 3.03 Å.", "Started from a learned potential's guess instead, DFT relaxes the crystal into another form, which isn't clearly lower.", "No moments survive from a start with parallel spins.", "The band gap is indirect, from a point near k = (0.5, 0.26, 0.08) to a point near k = (0.37, 0, −0.02). The least direct gap lies at a point near k = (0.39, 0.07, 0). Here k is in the reciprocal axes of the conventional cell."]}, "run_times": {"relaxation_and_ground_state": ["The learned potential PET-MAD, first guess at the structure, which DFT may not use (12 atoms): 20 s on 4 vCPUs (Intel Xeon).", "r²SCAN+rVV10 single point, 3 runs (12 atoms): from 7 s (36 k-points) to 15 s (40 k-points, spin-polarised) on 4 vCPUs (AMD EPYC), summing to 36 s.", "r²SCAN+rVV10 relaxation, 6 runs (12 atoms): from 5 s (48 k-points, 2 steps) to 14 s (40 k-points, 12 steps) on 16 vCPUs (AMD EPYC), summing to 57 s.", "r²SCAN+rVV10 relaxation (12 atoms, 24 k-points, 12 steps): 22 s on 4 vCPUs (AMD EPYC).", "r²SCAN+rVV10 single point with band energies (12 atoms, 48 k-points, bands at 120 k-points): 8 s on 16 vCPUs (AMD EPYC).", "r²SCAN+rVV10 single point with band energies, 2 runs (12 atoms, 48 k-points): 8 s (bands at 15 k-points) and 10 s (bands at 27 k-points) on 4 vCPUs (AMD EPYC).", "r²SCAN+rVV10+SOC single point with band energies, 2 runs (12 atoms, 36 k-points): 9 s (bands at 17 k-points) and 11 s (with a search for the band edges over many further k-points) on 16 vCPUs (AMD EPYC).", "Together these used 29 vCPU-minutes."]}}